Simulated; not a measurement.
{"formula": "MgZnS2", "space_group": "Pmc2_1", "property": "surface energy and band edges", "of": {"face": "(1 1 0)", "termination": "MgZnS2, with MgZnS2 at 1.13 Å beneath it as cut"}, "method": {"name": "r²SCAN on a slab, with HSE06 for the band edges that are marked so", "program": "dft", "known_error": "In our tests on ten faces, ionisation energies were on average 0.4 eV off in HSE06 and 0.8 in r²SCAN, and up to 1.1 and 1.7 too low (MgO), and seven faces' affinities 0.3 and 0.4 eV off on average, and up to 0.9 and 1.2; the surface energy is untested."}, "notes": ["The band edges are the crystal's own, and leave out the face's states in the gap.", "The cut breaks 4.0 Mg–S (2.43 Å) and 4.0 Zn–S (2.36 Å) bonds per nm², for the two new faces together.", "The slab is bare and stoichiometric. A learned potential (PET-OMat) chose its cut and starting positions, from which r²SCAN relaxed it, with its middle held. A reconstruction may have been missed.", "The remaining notes are on the crystal's structure and ground state.", "The gap in r²SCAN is typically 20 to 30% too narrow, by our tests."], "structure": {"cell": {"a": 3.906, "b": 6.795, "c": 6.368}, "sites": [["Mg", "2a", 0, 0.1708, 0], ["Zn", "2b", 0.5, 0.336, 0.5], ["S", "2a", 0, 0.1737, 0.3853], ["S", "2b", 0.5, 0.3434, 0.8679]], "relaxed_in": "r²SCAN", "starting_structure": "a calculated one from the Alexandria database", "slab": {"atoms": 48, "thickness_A": 20.3, "surface_cell": {"a": 6.37, "b": 7.84, "gamma": 90.0}}}, "values": {"surface_energy_J_per_m2": 0.55, "ionisation_energy_eV": 6.51, "electron_affinity_eV": 3.21, "ionisation_energy_hse06_eV": 6.95, "electron_affinity_hse06_eV": 3.06, "gap_at_face_eV": 3.15, "filled_surface_states_above_valence_top_eV": 0.16, "tensile_surface_stress_averaged_over_directions_N_per_m": 0.0, "outer_atoms_move_out_from_slab_middle_A": {"S": 0.12, "Zn": -0.57, "Mg": -0.37}}, "ground_state": {"method": "r²SCAN", "program": "dft", "energy_above_hull_meV_per_atom": 26, "magnetic_order": "none"}, "run_times": {"this_property": ["The learned potential PET-OMat, first guess at the structure, which DFT may not use (8 atoms): 8 s on 4 vCPUs (Intel Xeon).", "The learned potential PET-OMat, screening and relaxations of candidate slabs, 3 runs (at most 128 atoms): from 35 s (1 face) to 4.7 min (13 faces) on 16 vCPUs (AMD EPYC), summing to 6.0 min.", "r²SCAN relaxation in a fixed cell (16 atoms, 15 k-points, cell with vacuum, 4 steps): 22 s on 4 vCPUs (AMD EPYC).", "r²SCAN relaxation in a fixed cell, 5 runs (cell with vacuum): from 13 s (24 atoms, 9 k-points, 4 steps) to 27 s (48 atoms, 9 k-points, 5 steps) on 16 vCPUs (AMD EPYC), summing to 95 s.", "r²SCAN single point, 9 runs: from 8 s (8 atoms, 84 k-points) to 37 s (24 atoms, 24 k-points, cell with vacuum) on 4 vCPUs (AMD EPYC), summing to 2.8 min.", "r²SCAN single point, 4 runs (12 k-points, cell with vacuum): from 12 s (32 atoms) to 20 s (48 atoms) on 16 vCPUs (AMD EPYC), summing to 70 s.", "r²SCAN single point with band energies, 3 runs (cell with vacuum): from 23 s (24 atoms, 24 k-points, bands at 26 k-points) to 40 s (40 atoms, 12 k-points, bands at 16 k-points) on 16 vCPUs (AMD EPYC), summing to 1.7 min.", "r²SCAN single point with band energies, 2 runs (8 atoms, bands at 1 k-point): 7 s (45 k-points) and 8 s (54 k-points) on 4 vCPUs (AMD EPYC).", "HSE06 single point with band energies (8 atoms, 45 k-points, bands at 1 k-point): 9 s on 16 vCPUs (AMD EPYC).", "HSE06 single point, 3 runs (cell with vacuum): from 17 s (24 atoms, 4 k-points) to 31 s (32 atoms, 4 k-points) on 16 vCPUs (AMD EPYC), summing to 69 s.", "Together these used 3.4 vCPU-hours.", "These runs were for 3 cuts of its faces together."]}}